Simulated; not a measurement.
{"series": "Grain boundaries in Ni (fcc): symmetric tilt about [1-10]", "what_changes": "the tilt angle, which is 0° on (001)", "about": "These values are gathered from the members' own records, and the series may have further members that aren't given here. A pair of members is compared in the methods that have both. The methods disagree on it if two put it in opposite orders, each by more than any stated margin, and it's otherwise too close to tell if one is within that margin. Signs are counted likewise. A percentage is null where the mean size is within the margin. Agreement between methods doesn't show that they're right.", "quantities": [{"quantity": "the boundary's energy, in J/m²", "methods_and_checks": ["DFT at 0 K in the DFT code, on the lowest form that a search with potentials found, but for any that was set aside. The parted faces keep the boundary's repeat, with no larger reconstruction, and may keep part of the boundary. This sort missed its lab check, of clean boundaries in metals. The median of three of our higher-energy boundaries stood for a polycrystal. The energies were measured hot, and ours are at 0 K. Works of separation are unchecked."], "members": [{"member": "17.9°, Σ83 (119)[1-10] symmetric tilt boundary"}, {"member": "22.8°, Σ51 (117)[1-10] symmetric tilt boundary"}, {"member": "31.6°, Σ27 (115)[1-10] symmetric tilt boundary"}, {"member": "38.9°, Σ9 (114)[1-10] symmetric tilt boundary"}, {"member": "50.5°, Σ11 (113)[1-10] symmetric tilt boundary"}, {"member": "62.4°, Σ67 (337)[1-10] symmetric tilt boundary"}, {"member": "70.5°, Σ3 (112)[1-10] symmetric tilt boundary"}, {"member": "80.6°, Σ43 (335)[1-10] symmetric tilt boundary"}, {"member": "86.6°, Σ17 (223)[1-10] symmetric tilt boundary"}, {"member": "90.6°, Σ99 (557)[1-10] symmetric tilt boundary"}, {"member": "109.5°, Σ3 (111)[1-10] symmetric tilt boundary"}, {"member": "134.0°, Σ59 (553)[1-10] symmetric tilt boundary"}, {"member": "141.1°, Σ9 (221)[1-10] symmetric tilt boundary"}, {"member": "153.5°, Σ19 (331)[1-10] symmetric tilt boundary"}, {"member": "163.9°, Σ51 (551)[1-10] symmetric tilt boundary"}]}, {"quantity": "the work of separation, in J/m²", "methods_and_checks": ["DFT at 0 K in the DFT code, on the lowest form that a search with potentials found, but for any that was set aside. The parted faces keep the boundary's repeat, with no larger reconstruction, and may keep part of the boundary. This sort missed its lab check, of clean boundaries in metals. The median of three of our higher-energy boundaries stood for a polycrystal. The energies were measured hot, and ours are at 0 K. Works of separation are unchecked."], "members": [{"member": "17.9°, Σ83 (119)[1-10] symmetric tilt boundary"}, {"member": "22.8°, Σ51 (117)[1-10] symmetric tilt boundary"}, {"member": "31.6°, Σ27 (115)[1-10] symmetric tilt boundary"}, {"member": "38.9°, Σ9 (114)[1-10] symmetric tilt boundary"}, {"member": "50.5°, Σ11 (113)[1-10] symmetric tilt boundary"}, {"member": "62.4°, Σ67 (337)[1-10] symmetric tilt boundary"}, {"member": "70.5°, Σ3 (112)[1-10] symmetric tilt boundary"}, {"member": "80.6°, Σ43 (335)[1-10] symmetric tilt boundary"}, {"member": "86.6°, Σ17 (223)[1-10] symmetric tilt boundary"}, {"member": "90.6°, Σ99 (557)[1-10] symmetric tilt boundary"}, {"member": "109.5°, Σ3 (111)[1-10] symmetric tilt boundary"}, {"member": "134.0°, Σ59 (553)[1-10] symmetric tilt boundary"}, {"member": "141.1°, Σ9 (221)[1-10] symmetric tilt boundary"}, {"member": "153.5°, Σ19 (331)[1-10] symmetric tilt boundary"}, {"member": "163.9°, Σ51 (551)[1-10] symmetric tilt boundary"}]}, {"quantity": "the excess volume, in Å³/Å²", "methods_and_checks": ["DFT at 0 K in the DFT code, on the lowest form that a search with potentials found, but for any that was set aside. The parted faces keep the boundary's repeat, with no larger reconstruction, and may keep part of the boundary. This sort missed its lab check, of clean boundaries in metals. The median of three of our higher-energy boundaries stood for a polycrystal. The energies were measured hot, and ours are at 0 K. Works of separation are unchecked."], "members": [{"member": "17.9°, Σ83 (119)[1-10] symmetric tilt boundary"}, {"member": "22.8°, Σ51 (117)[1-10] symmetric tilt boundary"}, {"member": "31.6°, Σ27 (115)[1-10] symmetric tilt boundary"}, {"member": "38.9°, Σ9 (114)[1-10] symmetric tilt boundary"}, {"member": "50.5°, Σ11 (113)[1-10] symmetric tilt boundary"}, {"member": "62.4°, Σ67 (337)[1-10] symmetric tilt boundary"}, {"member": "70.5°, Σ3 (112)[1-10] symmetric tilt boundary"}, {"member": "80.6°, Σ43 (335)[1-10] symmetric tilt boundary"}, {"member": "86.6°, Σ17 (223)[1-10] symmetric tilt boundary"}, {"member": "90.6°, Σ99 (557)[1-10] symmetric tilt boundary"}, {"member": "109.5°, Σ3 (111)[1-10] symmetric tilt boundary"}, {"member": "134.0°, Σ59 (553)[1-10] symmetric tilt boundary"}, {"member": "141.1°, Σ9 (221)[1-10] symmetric tilt boundary"}, {"member": "153.5°, Σ19 (331)[1-10] symmetric tilt boundary"}, {"member": "163.9°, Σ51 (551)[1-10] symmetric tilt boundary"}]}]}